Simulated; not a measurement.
{"formula": "YCuSnTe3", "space_group": "P2_1/m", "property": "refractive index and optical absorption", "method": {"name": "r²SCAN+rVV10 by independent particles, moved to HSE06's gap, without excitons, local fields, phonons or spin–orbit coupling", "program": "dft", "known_error": "In our tests on 54 crystals with direct gaps over 1.2 eV, it missed the refractive index measured below the gap by 3% on average, while Abbe numbers were about a quarter too high, and absorption near the edge was often only half the measured."}, "notes": ["If p, d or f levels of Te form a band edge, spin–orbit coupling mixes them, which can brighten a weak or forbidden transition, though not one that parity forbids, and can shrink the spread between polarisations.", "The onsets share the error of HSE06's gap. In our tests on 80 compounds of Cu or Ag, HSE06 missed the measured gap by 0.35 eV on average, and was usually too narrow.", "Coordinates of k are in the reciprocal axes of the conventional cell.", "The remaining notes are on the crystal's structure and ground state.", "r²SCAN+rVV10 puts Cu's and Ag's filled d levels too high, so such a compound's gap is typically 0.6 to 1.1 eV too narrow, and can close."], "values": {"refractive_index_at_long_wavelengths": 3.59, "electronic_permittivity": 12.9, "refractive_index_at_589_nm": 4.79, "refractive_index_at_589_nm_by_polarisation": {"nearly perpendicular to the ab plane": 4.53, "at 8° from a": 4.41, "along b": 5.51}, "birefringence_at_long_wavelengths": 0.3, "birefringence_at_589_nm": 1.106, "abbe_number": null, "onset_of_direct_absorption_at_1_per_μm_eV": 1.84, "onset_above_band_gap_eV": 0.73, "onset_of_direct_absorption_at_10_per_μm_eV": 1.93, "direct_absorption_at_589_nm_per_μm": 18, "efficiency_of_an_ideal_solar_cell_0.5_μm_thick_by_direct_absorption_percent": 17.3}, "structure": {"cell": {"a": 8.991, "b": 4.229, "c": 9.496, "beta": 104.17}, "sites": [["Y", "2e", 0.1744, 0.25, 0.169], ["Cu", "2e", 0.5739, 0.25, 0.5733], ["Sn", "2e", 0.684, 0.25, 0.2384], ["Te", "2e", 0.0722, 0.25, 0.8327], ["Te", "2e", 0.2722, 0.25, 0.4954], ["Te", "2e", 0.5921, 0.25, 0.8628]], "relaxed_in": "r²SCAN+rVV10", "starting_structure": "a calculated one from the Alexandria database"}, "ground_state": {"method": "r²SCAN+rVV10", "program": "dft", "energy_above_hull_meV_per_atom": 63, "magnetic_order": "none"}, "notes_on_the_results": {"notes": ["Every transition is moved up by 0.44 eV, which makes the least direct gap 1.40 eV, as in HSE06. The band gap in HSE06 is 1.11 eV, and without phonons nothing is absorbed between the two.", "The transition across r²SCAN+rVV10's least direct gap, at a point near k = (0.02, 0, 0.18), is weak: its Kane energy 2|p|²/m is 0.02 eV, as a mean over polarisations. The first transition at that point whose mean Kane energy is 1 eV or more lies 0.87 eV higher.", "Direct absorption that is under 1 per μm, but can still matter in a thick piece, begins at the least direct gap of 1.40 eV.", "Some polarisation reaches 1 per μm at 1.67 eV, and at 1.90 eV all of them do, a spread of 0.23 eV. The first polarisation lies at 30° from c and the last perpendicular to the bc plane, 61° apart. In between, the strongest absorption falls back to 1.4 per μm, at 1.82 eV.", "Up to 8 eV, the mean ε₂, smoothed by 0.1 eV, has a peak of 21 at 3.0 eV.", "Light of 589 nm lies above the direct gap, so the index there is the real part of a complex one, which we haven't tested and which can change fast with the wavelength. The mean index doesn't rise from 656 nm to 486, where it is 4.90 and 4.84, so it has no Abbe number.", "Sunlight (AM1.5G) offers 44.0 mA/cm² above the band gap of 1.11 eV, of which a film 500 nm thick on a mirror, with no reflection at its front, absorbs 23.4 by direct transitions. With only the radiative loss of a perfect absorber with that gap, a film's efficiency would be 17.3%.", "Spin–orbit coupling, which is left out, narrows the band gap by 0.12 eV, but hardly changes the least direct one."]}, "run_times": {"this_property": ["HSE06 single point with band energies (12 atoms, 48 k-points, bands at 8 k-points): 34 s on 16 vCPUs (AMD EPYC).", "HSE06 single point (12 atoms, 48 k-points): 41 s on 16 vCPUs (Intel Xeon).", "r²SCAN+rVV10 single point with independent-particle optics (12 atoms, 90 k-points, 45-point k-mesh for the optics, 164 bands, k·p interpolation between the k-points): 45 s on 16 vCPUs (Intel Xeon).", "r²SCAN+rVV10 single point with independent-particle optics (12 atoms, 90 k-points, 1 k-point for the optics, 30 empty bands): 45 s on 16 vCPUs (Intel Xeon).", "Together these used 44 vCPU-minutes."]}}